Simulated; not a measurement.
{"formula": "FeScO2Br2", "space_group": "Pmm2", "property": "one free layer's structure and bands, and the energy to peel it off the crystal", "method": {"name": "r²SCAN+U+rVV10 (U = 2.5 eV on Fe), with HSE06 for the gap that is marked so", "program": "dft", "known_error": "Layers with moments or a Hubbard U are all but untested against measurement, and in our tests of r²SCAN+rVV10 on others its exfoliation energies lay within the wide scatter of measurements for three crystals and 35% under the one measurement for a fourth, the gaps of 11 monolayers were on average a fifth narrower than tunnelling spectra give on a substrate (which itself narrows them), and the ionisation energies of three dichalcogenides were within 0.15 eV of the usual values on a substrate, so that with the narrow gaps their affinities came out 0.4 to 0.6 eV too large, while wide-gap BN's ionisation energy was 1.5 eV too small. Those tests were all without HSE06."}, "notes": ["A layer's two faces differ, and the crystal's layers all point one way, so the free layer's energy includes that of the field across it, which the crystal lacks.", "The gap is called direct or indirect in the zone of the layer's magnetic cell.", "The layer is polar, so its ionisation energies and affinities are for its lower face and then its upper one, by the heights in its structure.", "The layer's gap and levels depend on the Hubbard U, and on the program: in our tests on three such layers, two programs' gaps differed by 0.03 to 0.5 eV.", "The layer's values leave out spin–orbit coupling.", "The free layer keeps the order of spins that it has within the crystal, and no other was tried.", "The shortest contact between the crystal's layers is Br–Br.", "The layer was relaxed with about 14 Å of vacuum between its images, keeping its symmetry, and wasn't tested for distortions or unstable vibrations. Its cell is converged to about 0.3% by its stress, with any steps made between relaxations in fixed cells.", "The space group and the ground state are the bulk crystal's, as are the sizes of the errors in the later notes, though their warnings about the method hold for the layer too.", "The remaining notes are on the crystal's structure and ground state.", "In our tests on oxides, the gap in r²SCAN with a U missed measured ones by 0.5 eV on average, and was about as often too wide as too narrow.", "r²SCAN+U+rVV10 can choose the wrong magnetic order, or give one to a crystal that really has none."], "caution": "Some of these results are doubtful; see the notes after them.", "structure": {"free_layer": {"layer_group_in_its_standard_setting": "pmm2", "cell": {"a": 7.749, "b": 7.963, "gamma": 119.11}, "columns": ["element", "x", "y", "height_Å", "moment_within_its_sphere_μB"], "atoms": [["Fe", 0.0, 0.0, -0.96, 3.9], ["Fe", 0.25, 0.5, -0.96, -3.9], ["Fe", 0.5, 0.0, -0.96, -3.9], ["Fe", 0.75, 0.5, -0.96, 3.9], ["Sc", 0.125, 0.75, 0.836, 0.0], ["Sc", 0.375, 0.25, 0.836, 0.0], ["Sc", 0.625, 0.75, 0.836, 0.0], ["Sc", 0.875, 0.25, 0.836, 0.0], ["O", 0.0, 0.5, -0.413, 0.0], ["O", 0.25, 0.0, -0.413, 0.0], ["O", 0.5, 0.5, -0.413, 0.0], ["O", 0.75, 0.0, -0.413, 0.0], ["O", 0.125, 0.25, 0.203, 0.0], ["O", 0.375, 0.75, 0.203, -0.18], ["O", 0.625, 0.25, 0.203, 0.0], ["O", 0.875, 0.75, 0.203, 0.18], ["Br", 0.125, 0.25, -2.82, 0.0], ["Br", 0.375, 0.75, -2.82, -0.18], ["Br", 0.625, 0.25, -2.82, 0.0], ["Br", 0.875, 0.75, -2.82, 0.18], ["Br", 0.0, 0.5, 2.82, 0.0], ["Br", 0.25, 0.0, 2.82, 0.0], ["Br", 0.5, 0.5, 2.82, 0.0], ["Br", 0.75, 0.0, 2.82, 0.0]], "relaxed_in": "r²SCAN+U+rVV10 (U = 2.5 eV on Fe)"}, "bulk_crystal": {"cell": {"a": 3.479, "b": 3.874, "c": 8.508}, "sites": [["Fe", "1a", 0, 0, 0], ["Sc", "1d", 0.5, 0.5, 0.2109], ["O", "1b", 0, 0.5, 0.0649], ["O", "1c", 0.5, 0, 0.1376], ["Br", "1b", 0, 0.5, 0.445], ["Br", "1c", 0.5, 0, 0.7823]], "relaxed_in": "r²SCAN+U+rVV10 (U = 2.5 eV on Fe)", "starting_structure": "a calculated one from the Open Quantum Materials Database"}}, "values": {"exfoliation_energy_meV_per_Å2": 14.9, "exfoliation_energy_meV_per_atom": 34, "layer_band_gap_eV": 2.02, "layer_gap_is_direct": true, "layer_valence_top_at": "Γ", "layer_conduction_bottom_at": "Γ", "layer_band_gap_hse06_eV": 2.75, "layer_ionisation_energy_eV": [7.18, 7.52], "layer_electron_affinity_eV": [5.16, 5.5], "layer_step_in_vacuum_level_eV": 0.34, "layer_magnetic_order": "antiferromagnetic", "layer_thickness_between_outermost_nuclei_Å": 5.64, "layer_strain_when_freed_percent": 0.0, "layer_spacing_in_the_crystal_Å": 8.51, "shortest_contact_between_layers_Å": 3.87}, "ground_state": {"method": "r²SCAN+U+rVV10", "program": "dft", "energy_above_hull_meV_per_atom": 30, "magnetic_order": "antiferromagnetic"}, "notes_on_the_results": {"notes": ["Where the edges lie is less sure than the gap, since other valleys may come close.", "In HSE06, by the DFT code, at the same positions and without spin–orbit coupling or a dipole correction, the layer's gap is 2.75 eV. The crystal's gap in HSE06 is 2.80 eV.", "The cell given is the layer's magnetic one, with 4 times the area of its chemical cell."]}, "run_times": {"this_property": ["r²SCAN+U+rVV10 single point, 5 runs (24 atoms, spin-polarised): from 17 s (9 k-points, cell with vacuum) to 68 s (36 k-points) on 16 vCPUs (Intel Xeon), summing to 2.7 min.", "r²SCAN+U+rVV10 relaxation in a fixed cell, 3 runs (24 atoms, 9 k-points, spin-polarised, cell with vacuum, 5 steps): 30 to 68 s each on 16 vCPUs (Intel Xeon), summing to 2.2 min.", "r²SCAN+U+rVV10 single point with band energies, 2 runs (24 atoms, 9 k-points, spin-polarised, cell with vacuum): 2.5 min (bands at 41 k-points) and 3.3 min (bands at 54 k-points) on 16 vCPUs (Intel Xeon).", "HSE06 single point with band energies (24 atoms, 9 k-points, bands at 5 k-points, spin-polarised, cell with vacuum): 3.1 min on 32 vCPUs (Intel Xeon).", "HSE06 single point with band energies (24 atoms, 3×3×3 k-mesh, bands at 4 k-points, spin-polarised): 4.0 min on 16 vCPUs (Intel Xeon).", "Together these used 5.5 vCPU-hours."]}}